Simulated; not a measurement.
{"what": "The passage of one Ag atom through monolayer 1H-TaS₂ with O in place of one S of the upper face.", "series": ["Metals through monolayer 1H-TaS₂ with O in place of one S of the upper face (the metal changes)", "Ag through openings in monolayer 1H-TaS₂ (the opening changes)", "Ag through sheets with O in place of one chalcogen of the upper face (the sheet changes)"], "method": "Plane-wave PAW DFT in our DFT code, with a smooth cutoff about 540 eV, Gaussian smearing of 0.1 eV, a dipole correction and a search for lower electronic states at each minimum and top. Structures, and every value that names no other method, are from rev-vdW-DF2 on a shifted 2×2 k-mesh, at its own lattice constant. The values of r²SCAN+rVV10, RPBE are single points at those structures, and not their own minima or saddles. RPBE has no dispersion. In our tests r²SCAN+rVV10 made cells of this sheet magnetic with no guest, which is probably false and makes that method's values noisy. Each value under energies includes the change that rev-vdW-DF2 gave on a shifted 4×4 k-mesh. The periodic cell is neutral, with one guest, and the sheet free-standing, with no substrate, metal film or field. Energies are static, with no zero-point or thermal terms, and with collinear spin and no spin–orbit coupling.", "search": "The learned potential PET-MAD-S 1.6 proposed the structures: it dropped the atom on up to ten spots of each face (or of one, where they're alike) and put it at 16 random places in the sheet, all within 2.5 Å of the defect's middle, and relaxed 13 ways through, of which 1 had its minima relaxed in DFT. The minima and tops given here were then relaxed in rev-vdW-DF2, with every atom free and the cell fixed, the tops by a climbing elastic band. The atom was also dropped into the widest channel in rev-vdW-DF2 itself. The path is the lowest over all those hops, which may be joined through copies by symmetry. Hops that looked far lower than the highest weren't climbed. No path was tried on which the atom stays behind in place of one of the sheet's, so a lower route may exist. The landings and the path were chosen on the coarser k-mesh. In choosing the deepest minimum, one more within 0.15 eV of the lowest was also compared on the finer one.", "lab_check": "The barriers are unchecked, as we found no measured one for a metal's passage through a known opening. Against related measurements, mostly on supported sheets or bulk crystals, r²SCAN+rVV10 missed two of our marks. Taking a top under the free atom's energy plus 0.3 eV as passable, it gave 4 of 5 reported outcomes (3 of them inferred with DFT's help), but not the only one that was blocked, Au at bilayer silica. For K on graphene it gave a binding 46% (0.46 eV) stronger, and a height just over 7% lower, than those on graphite, against marks of 25% and 7%. It met our marks on 6 bond lengths in graphene's holes (1.2% off on average; 4 are EXAFS fits of N-doped carbon powders) and on adatoms' sites and magnetism (5 of 6 right, but not Co's site).", "known_errors": "The search can miss a lower path or minimum. A second one, with other random starts and twice the effort, moved 5 of 58 random cases' barriers by over 0.1 eV: one down by 0.4 eV (53%), and four up by 8 to 14%. Another learned potential led DFT to a barrier over 0.1 eV lower in 2 of 27 (by 4 to 5%), and to such a deeper minimum in 1 of 28 (by 7% of its binding). Cells about twice as large moved 10 barriers by 0.05 eV on average (1.5% of their mean, but 45% of the smallest), and their binding energies by up to 7%, though the cases that depend most on the k-mesh weren't among them. In 4 cases VASP, on the same structures, differed by up to 0.02 eV in the barrier (at most 8%) and up to 0.13 eV in the binding energy (29% of that one).", "definitions": "A minimum counts if the guest has pulled none of the sheet's atoms from its place and lies within 3.3 Å of the defect's axis, or else only where no other was found. A landing is the lowest such one that an atom dropped from that side relaxed into, which can lie within the sheet, or at which the proposed paths stopped at over 2.1 Å from the middle on that side, if the way from there has the same top. A barrier is the path's top over that landing, so it leaves out the energy to get away again afterwards. The binding energy is the free atom's and the empty sheet's, less that of the deepest minimum that counts, which needn't lie on the path. A height is over the sheet's middle plane, as that lies about the atom. The solid metal is fcc Ag.", "empty_sheet": {"cell": "Ta16O1S31", "unstrained_lattice_constant_A": 3.325, "faces_are_alike": false, "widest_straight_channel_radius_to_the_nuclei_A": 1.86, "cell_moment_muB": {"rev-vdW-DF2": 0.0, "r²SCAN+rVV10": 0.16, "RPBE": 0.0}, "work_function_of_the_upper_face_eV": 6.12, "about": "This is the lowest form that was found from starts near the plain cut. One whose atoms have hopped to other sites could be lower.", "largest_move_as_the_opening_relaxed_A": 0.2}, "free_atom_moment_muB": {"rev-vdW-DF2": 1.0, "r²SCAN+rVV10": 1.0, "RPBE": 1.0}, "energies": {"barrier_from_above_eV": {"rev-vdW-DF2": 3.78, "r²SCAN+rVV10": 3.91, "RPBE": 3.91}, "barrier_from_below_eV": {"rev-vdW-DF2": 3.96, "r²SCAN+rVV10": 4.08, "RPBE": 4.09}, "binding_energy_eV": {"rev-vdW-DF2": 2.05, "r²SCAN+rVV10": 2.27, "RPBE": 1.43}, "top_over_the_free_atom_eV": {"rev-vdW-DF2": 1.9, "r²SCAN+rVV10": 1.81, "RPBE": 2.65}, "deepest_minimum_over_the_solid_metal_eV": {"rev-vdW-DF2": 0.71}, "top_over_the_solid_metal_eV": {"rev-vdW-DF2": 4.66}, "deepest_minimum_over_an_adatom_on_the_perfect_sheet_eV": {"rev-vdW-DF2": -0.03, "r²SCAN+rVV10": -0.2, "RPBE": -0.08}, "top_over_an_adatom_on_the_perfect_sheet_eV": {"rev-vdW-DF2": 3.93, "r²SCAN+rVV10": 3.88, "RPBE": 4.01}}, "agreement": {"barrier_from_above": "The 3 functionals span 0.13 eV (3% of rev-vdW-DF2's value), and agree on the sign.", "binding_energy": "The 3 functionals span 0.84 eV (41% of rev-vdW-DF2's value), and agree on the sign.", "top_over_the_free_atom": "The 3 functionals span 0.84 eV (44% of rev-vdW-DF2's value), and agree on the sign."}, "rates": {"about": "log₁₀ of the passages a second of an atom at the upper landing, by Arrhenius's law with an assumed, and not calculated, attempt frequency of 10¹³ per second. It leaves out getting away on the far side, and the atom's leaving by easier ways.", "at_100_C": {"rev-vdW-DF2": -38.1, "r²SCAN+rVV10": -39.8, "RPBE": -39.8, "spread_in_decades": 1.8}, "at_400_C": {"rev-vdW-DF2": -15.3, "r²SCAN+rVV10": -16.3, "RPBE": -16.3, "spread_in_decades": 1.0}}, "landing_from_above": {"height_A": 3.05, "nearest_neighbours_A": {"S": [2.52, 2.54], "Ta": [3.08]}, "guest_hirshfeld_moment_muB": 0.0, "guest_bader_charge_e": 0.53, "largest_move_of_a_sheet_atom_A": 0.06, "cell_moment_muB": {"rev-vdW-DF2": 0.0, "r²SCAN+rVV10": 0.54, "RPBE": 0.0}, "work_function_of_the_upper_face_eV": 5.5}, "landing_from_below": {"height_A": -3.19, "nearest_neighbours_A": {"S": [2.54, 2.54, 2.56], "Ta": [3.21]}, "guest_hirshfeld_moment_muB": 0.0, "guest_bader_charge_e": 0.49, "largest_move_of_a_sheet_atom_A": 0.07, "cell_moment_muB": {"rev-vdW-DF2": 0.0, "r²SCAN+rVV10": 0.18, "RPBE": 0.0}, "work_function_of_the_upper_face_eV": 6.07}, "top_of_the_path": {"height_A": -0.06, "nearest_neighbours_A": {"O": [2.4], "S": [2.43, 2.62, 2.67], "Ta": [2.73, 2.75, 2.77]}, "guest_hirshfeld_moment_muB": 0.0, "guest_bader_charge_e": 0.24, "sheet_bonds_opened": ["O–Ta from 2.07 to 3.87 Å", "S–Ta from 2.51 to 3.84 Å", "S–Ta from 2.50 to 4.35 Å", "S–Ta from 2.48 to 3.97 Å"], "largest_move_of_a_sheet_atom_A": 1.97, "cell_moment_muB": {"rev-vdW-DF2": 0.0, "r²SCAN+rVV10": 0.46, "RPBE": 0.0}, "work_function_of_the_upper_face_eV": 5.66, "energy_of_bending_the_sheet_alone_eV": 3.94}, "path": {"about": "From above to below, in rev-vdW-DF2, without the finer mesh. Energies count from the landing from above, and the images' include the smearing's entropy.", "steps": [{"minimum_eV": 0.0, "height_A": 3.05, "nearest_neighbours_A": {"S": [2.52, 2.54], "Ta": [3.08]}}, {"hop": "climbed", "top_eV": 3.81, "images_height_A": [3.05, 2.25, 1.53, -0.06, -1.08, -2.58, -2.87, -3.34, -3.19], "images_eV": [0.0, 1.48, 2.38, 3.83, 3.34, 1.94, 0.73, -0.07, -0.17], "images_cell_moment_muB": [0, 0, 0, 0, 0, 0, 0, 0, 0]}, {"minimum_eV": -0.17, "height_A": -3.19, "nearest_neighbours_A": {"S": [2.54, 2.54, 2.56], "Ta": [3.21]}}], "crosses_this_far_from_the_axis_A": 1.9}, "structures": {"about": "Cartesian positions in Å, from rev-vdW-DF2, of the guest and of 24 of the sheet's atoms about its way.", "cell": [[13.302, 0.0, 0.0], [-6.651, 11.52, 0.0], [0.0, 0.0, 17.0]], "empty": ["Ta -1.56 0.92 -0.04", "O 0.02 -0.03 0.97", "S 0.00 0.00 -1.77", "S -1.64 2.83 1.54", "S -1.69 2.88 -1.56", "Ta 1.69 -4.79 0.03", "Ta -0.03 -1.82 -0.04", "S 1.62 -2.82 1.55", "S 1.64 -2.88 -1.55", "Ta 1.55 0.95 -0.03", "S 3.25 0.01 1.54", "S 3.32 0.02 -1.54", "Ta 0.03 3.80 -0.02", "S 1.65 2.83 1.56", "S 1.69 2.87 -1.58", "Ta 3.33 -1.94 -0.01", "S 4.98 -2.88 1.57", "Ta 5.00 0.95 0.03", "Ta 3.31 3.86 0.02", "S -3.26 0.00 1.53", "S -3.33 0.02 -1.54", "Ta -3.29 -1.94 -0.02", "S -1.62 -2.84 1.56", "S -1.64 -2.90 -1.58"], "landing_from_above": ["Ag 1.42 0.79 2.99", "Ta -1.55 0.94 -0.05", "O -0.02 -0.02 0.99", "S 0.00 -0.01 -1.76", "S -1.64 2.83 1.56", "S -1.71 2.87 -1.58", "Ta 1.71 -4.78 0.03", "Ta 0.01 -1.82 -0.06", "S 1.61 -2.82 1.56", "S 1.63 -2.90 -1.58", "Ta 1.56 0.94 -0.09", "S 3.29 -0.04 1.52", "S 3.34 0.02 -1.52", "Ta -0.03 3.80 -0.04", "S 1.62 2.88 1.56", "S 1.69 2.89 -1.56", "Ta 3.32 -1.98 -0.03", "S 4.99 -2.88 1.56", "Ta 5.04 0.98 0.03", "Ta 3.34 3.85 0.03", "S -3.26 0.01 1.53", "S -3.33 0.02 -1.53", "Ta -3.32 -1.95 -0.01", "S -1.61 -2.82 1.55", "S -1.64 -2.89 -1.57"], "landing_from_below": ["Ag 1.77 0.99 -3.24", "Ta -1.57 0.96 -0.04", "O -0.02 -0.03 0.93", "S -0.06 -0.03 -1.79", "S -1.66 2.83 1.56", "S -1.70 2.88 -1.59", "Ta 1.71 -4.78 0.02", "Ta 0.02 -1.85 -0.05", "S 1.61 -2.83 1.56", "S 1.64 -2.90 -1.59", "Ta 1.54 0.93 -0.03", "S 3.27 0.00 1.49", "S 3.37 0.00 -1.53", "Ta -0.04 3.80 -0.02", "S 1.64 2.83 1.52", "S 1.69 2.93 -1.57", "Ta 3.31 -1.99 -0.01", "S 4.99 -2.87 1.57", "Ta 5.05 0.99 0.04", "Ta 3.35 3.86 0.03", "S -3.26 0.01 1.53", "S -3.33 0.02 -1.53", "Ta -3.32 -1.95 0.00", "S -1.61 -2.82 1.55", "S -1.65 -2.89 -1.56"], "top_of_the_path": ["Ag 1.82 -0.36 -0.05", "Ta -1.70 0.99 -0.24", "O -0.46 -0.33 0.70", "S -0.14 0.30 -2.21", "S -1.47 2.77 1.35", "S -1.78 2.95 -1.76", "Ta 1.70 -4.98 0.40", "Ta -0.12 -2.18 0.72", "S 1.57 -3.17 2.27", "S 1.66 -2.84 -0.90", "Ta 1.64 1.67 -1.86", "S 3.62 -0.13 1.56", "S 3.48 0.31 -2.02", "Ta -0.07 4.04 -0.38", "S 1.64 2.41 0.43", "S 1.68 3.86 -2.45", "Ta 3.42 -2.37 0.91", "S 5.27 -3.16 2.07", "Ta 5.11 1.04 -0.15", "Ta 3.39 4.04 -0.36", "S -3.26 0.06 1.52", "S -3.37 -0.11 -1.58", "Ta -3.38 -1.96 0.17", "S -1.88 -3.07 1.98", "S -1.49 -2.79 -1.17"]}, "run_times": ["relaxation with rev-vdW-DF2 in our DFT code (3 atoms): 9 s on 8 vCPUs (AMD EPYC).", "starting structures, relaxed by the learned potential PET-MAD-S 1.6 (48 atoms): 43 s on 4 vCPUs (AMD EPYC).", "rev-vdW-DF2 relaxations in our DFT code, with searches for lower electronic states, 13 runs (48 to 49 atoms): 152 to 377 s each on 16 vCPUs (AMD EPYC, Intel Xeon).", "a search for resting places and paths, by the learned potential PET-MAD-S 1.6 (49 atoms): 741 s on 8 vCPUs (AMD EPYC).", "rev-vdW-DF2 climbing elastic band in our DFT code, with a search for lower electronic states at its top (49 atoms): 979 s on 16 vCPUs (AMD EPYC).", "single points in our DFT code, with searches for lower electronic states, by rev-vdW-DF2, r²SCAN+rVV10, RPBE, 6 runs (1 to 49 atoms): 70 to 3,971 s each on 16 vCPUs (AMD EPYC, AMD EPYC 9755).", "single points in our DFT code, with searches for lower electronic states, by rev-vdW-DF2 (48 atoms): 180 s on 16 vCPUs (AMD EPYC).", "rev-vdW-DF2 relaxation of the solid metal in our DFT code (1 atoms): 11 s on 8 vCPUs (Intel Xeon)."]}